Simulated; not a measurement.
{"formula": "In2O3", "space_group": "Ia-3", "property": "a dopant's or impurity's charge states, levels and formation energy", "of": {"defect": "interstitial Mo"}, "series": ["Guests between the atoms in In2O3 (Ia-3)", "Mo between the atoms in different crystals"], "results": {"r²SCAN": {"method": {"name": "r²SCAN supercell at one k-point, searched from several starting structures in PBEsol, with more supplied afterwards, corrected for its size, and set against HSE06's band edges, with the energies of the states that are stable or nearly so from a larger supercell of 160 atoms", "program": "VASP 6.6.1 for the supercells and the alignment of the band edges, and our DFT code for the host's permittivities, gap in HSE06 and competing phases, with our own scripts for the search, the relaxations and the size correction", "known_error": "As it's run here, against 10 measured levels of interstitials (all in Si or Ge), this method was 0.08 eV off on average, or 7% of the gap (18% at worst), where guessing mid-gap is 27% off. Any that it didn't find in the gap (2) count as at its edge. That passed our mark. As it's run here, against 33 measured levels of 4d and 5d metals on a site (21 in Si or Ge), this method was 0.18 eV off on average, or 14% of the gap (35% at worst), and mostly too high, where guessing mid-gap is 26% off. Any that it didn't find in the gap (5) count as at its edge. That passed our mark. The tests of the method as it's run here weren't blind: the calculation, and our rules for which values count, were refined after results on those cases had been seen, though nothing was fitted to them. Formation energies were checked only for 8 interstitial 3d metals in Si, and were 0.43 eV (16%) from measured ones on average, and mostly too low.", "formation_energies": "They are VASP's, all lowered by 0.20 eV, which is our DFT code's difference from it on single points at a charge of +5, each with its own elements. That is because VASP's PAW files here are lighter."}, "values": {"host_band_gap_in_HSE06_eV": 2.6, "stable_charges": null, "transition_levels": [{"charges": "+6/+5", "above_valence_band_eV": 1.02, "below_conduction_band_eV": 1.59}, {"charges": "+5/+4", "above_valence_band_eV": null, "below_conduction_band_eV": null}, {"charges": "+4/+3", "above_valence_band_eV": null, "below_conduction_band_eV": null}, {"charges": "+3/+2", "above_valence_band_eV": null, "below_conduction_band_eV": null}], "formation_energy_with_fermi_level_at_valence_band_top_eV": {"+6": -9.09, "+5": -8.07, "+4": null, "+3": -4.19, "+2": null}, "formation_energy_with_fermi_level_in_mid_gap_eV": -1.56, "growth_for_these_energies": {"favours_the_defect": "most", "chemical_potentials_from_elements_at_0_K_eV": {"Mo": -0.19}, "in_equilibrium_with": ["solid InO from Alexandria", "solid MoO₂ from the Materials Project"]}, "unpaired_electrons": {"+6": 0, "+5": 1, "+4": 2, "+3": 3}, "capture_of_a_carrier": {"charge_before": 6, "captures": "electron", "zero_phonon_line_eV": 1.59, "relaxation_energy_eV": null, "mean_phonon_energy_meV": null, "huang_rhys_factor": null, "classical_barrier_to_nonradiative_capture_eV": null, "emission_peak_if_radiative_eV": null, "emission_width_at_300_K_eV": null}}, "bader_charges": {"method": "Bader's partition of r²SCAN's density in our DFT code, on VASP's structures and spins, in units of e. They are usually much smaller than formal charges.", "by_the_cell's_charge": {"+6": {"guest": 2.88, "nearest_neighbours": [{"element": "O", "count": 6, "mean_charge": -1.17, "in_the_perfect_crystal": -1.3}]}, "+5": {"guest": 2.62, "nearest_neighbours": [{"element": "O", "count": 6, "mean_charge": -1.21, "in_the_perfect_crystal": -1.3}]}, "+3": {"guest": 1.79, "nearest_neighbours": [{"element": "O", "count": 6, "mean_charge": -1.28, "in_the_perfect_crystal": -1.3}]}}}, "second_code": {"method": "Our DFT code repeated the stable states in r²SCAN as single points on VASP's structures and spins, with its own PAW files and its own energies of the elements. It then searched each for a lower electronic state, with the spin free and the atoms held. The structures, the band edges, any change in a larger supercell and any hydrogen-like estimate are taken from the first calculation, so those aren't checked.", "levels_above_valence_band": {"(+6/+5)": {"VASP_eV": 1.02, "dft_eV": 1.05, "difference_as_percent_of_the_gap": 1.4}}, "formation_energy_from_the_elements_in_mid_gap": {"dft_eV": -1.75, "difference_as_percent": -12.7}, "search_by_charge": {"+6": "It found no state more than 0.05 eV lower.", "+5": "It found no state more than 0.05 eV lower.", "+3": "It found no state more than 0.05 eV lower."}}, "g0w0": {"method": "Our DFT code ran G₀W₀ from r²SCAN, without spin–orbit coupling, on the host's own cell, with a k-mesh of 2×2×2, and on the defect's closed shells, with the supercell's 80 sites and one k-point. A closed shell's quasiparticle gives the level with the atoms held, and our own code corrects that for the cell's size, taking its charge as a point. VASP's energy of the relaxation that follows is added where an electron leaves, and subtracted where one arrives. A level that takes several electrons at once is the mean of its steps. These levels weren't converged in the cell's size or checked against measurements, and a d or f level can depend strongly on the functional from which G₀W₀ starts.", "host's_gap_eV": 2.88, "levels": {"(+6/+5)": {"r²SCAN's_level_as_percent_of_HSE06's_gap": 39, "G₀W₀'s_level_above_its_valence_band_eV": 0.87, "as_percent_of_its_gap": 30, "steps": [{"from_charge": 6, "to_charge": 5, "G₀W₀'s_level_with_the_atoms_held_eV": 1.53, "r²SCAN's_relaxation_energy_eV": 0.65, "change_in_a_larger_supercell_eV": -0.01, "doubt": "With the atoms held in the first supercell, the carrier may be mixed with its band, so this relaxation energy isn't settled, and the level is less sure."}]}}}}, "HSE06": {"method": {"name": "HSE06 supercell at one k-point, with the atoms relaxed from where r²SCAN left them after a search in PBEsol, and also from where the other hybrid did, and from the structures that were supplied afterwards, and corrected for its size, with r²SCAN's changes of energy in a larger supercell of 160 atoms", "program": "Our DFT code, after the semilocal runs in VASP 6.6.1, with our own scripts for the search, the relaxations and the size correction", "known_error": "As it's run here, against 9 measured levels of interstitials (all in Si or Ge), this method was 0.13 eV off on average, or 12% of the gap (28% at worst), where guessing mid-gap is 26% off. Any that it didn't find in the gap (2) count as at its edge. That missed our pass mark, since it lacked over a fifth of the levels. It gave no value for 1 more. As it's run here, against 33 measured levels of 4d and 5d metals on a site (21 in Si or Ge), this method was 0.12 eV off on average, or 10% of the gap (32% at worst), and mostly too high, where guessing mid-gap is 26% off. Any that it didn't find in the gap (6) count as at its edge. That passed our mark. The tests of the method as it's run here weren't blind: the calculation, and our rules for which values count, were refined after results on those cases had been seen, though nothing was fitted to them."}, "values": {"host_band_gap_eV": 2.61, "stable_charges": null, "transition_levels": [{"charges": "+6/+5", "above_valence_band_eV": 0.85, "below_conduction_band_eV": 1.76}, {"charges": "+5/+3", "above_valence_band_eV": null, "below_conduction_band_eV": null}, {"charges": "+3/+2", "above_valence_band_eV": null, "below_conduction_band_eV": null}, {"charges": "+2/+1", "above_valence_band_eV": null, "below_conduction_band_eV": null}, {"charges": "+1/0", "above_valence_band_eV": null, "below_conduction_band_eV": null}]}}, "DD-RSH-CAM": {"method": {"name": "DD-RSH-CAM supercell at one k-point, with the atoms relaxed from where r²SCAN left them after a search in PBEsol, and also from where the other hybrid did, and from the structures that were supplied afterwards, and corrected for its size, with r²SCAN's changes of energy in a larger supercell of 160 atoms", "program": "Our DFT code, after the semilocal runs in VASP 6.6.1, with our own scripts for the search, the relaxations and the size correction", "known_error": "As it's run here, against 9 measured levels of interstitials (all in Si or Ge), this method was 0.23 eV off on average, or 20% of the gap (54% at worst), and mostly too high, where guessing mid-gap is 26% off. Any that it didn't find in the gap (2) count as at its edge. That missed our pass mark, since it lacked over a fifth of the levels. It gave no value for 1 more. As it's run here, against 31 measured levels of 4d and 5d metals on a site (21 in Si or Ge), this method was 0.17 eV off on average, or 13% of the gap (32% at worst), and mostly too high, where guessing mid-gap is 25% off. Any that it didn't find in the gap (6) count as at its edge. That passed our mark. It gave no value for 2 more. The tests of the method as it's run here weren't blind: the calculation, and our rules for which values count, were refined after results on those cases had been seen, though nothing was fitted to them."}, "values": {"host_band_gap_eV": 3.68, "stable_charges": null, "transition_levels": [{"charges": "+6/+5", "above_valence_band_eV": 1.47, "below_conduction_band_eV": 2.2}, {"charges": "+5/+3", "above_valence_band_eV": null, "below_conduction_band_eV": null}, {"charges": "+3/+2", "above_valence_band_eV": null, "below_conduction_band_eV": null}, {"charges": "+2/+1", "above_valence_band_eV": null, "below_conduction_band_eV": null}, {"charges": "+1/0", "above_valence_band_eV": null, "below_conduction_band_eV": null}]}}}, "formation_energy_from_the_elements_in_mid_gap": {"about": "The guest comes from its element at 0 K, and any atom that it replaces returns to its own, so no compound limits their chemical potentials. The Fermi level is in the middle of HSE06's gap, and each method has its own lowest charge there. The elements have r²SCAN's structures and magnetic orders in each method, but for weak moments and moves worth under 0.05 eV, and any change that r²SCAN found in a larger supercell is added in each. Unless it's noted otherwise, the r²SCAN and rev-vdW-DF2 values are VASP's, shifted by our DFT code's difference from it on single points in r²SCAN. The HSE06 value comes from the same code and supercells as its levels, with no dispersion forces. The rev-vdW-DF2 value comes from single points in VASP on r²SCAN's structures and spins, at each charge within 0.5 eV of the lowest in r²SCAN. HSE06's and rev-vdW-DF2's formation energies haven't been checked against measurements.", "r²SCAN": {"program": "VASP, shifted towards our DFT code", "charge": 5, "energy_eV": -1.75}, "HSE06": {"no_value": "It isn't settled in this method."}, "rev-vdW-DF2": {"program": "VASP, shifted towards our DFT code", "charge": 5, "energy_eV": -1.48}, "agreement": {"on_the_sign": "they agree", "spread_eV": 0.27, "spread_as_percent_of_the_mean_size": 17}}, "explaining_quantities": {"about": "These are for the first supercell, and the charges that came out stable, except those whose energy is only an estimate. Each functional relaxes from the last one's structure, and stops once it's predicted to gain under 8 meV more (16 in r²SCAN, after its first step), so distances may be a few hundredths of an Å off its own minimum, or still the last one's. One k-point can split bonds that should be equal, by as much as 6% for a soft centre in a narrow gap, and so a splitting of that size doesn't show a real distortion. A guest's move off its site may be false too. Orbitals are Kohn–Sham ones at the supercell's one k-point, which misses the band edges, and count from that functional's own valence-band top with no correction for the cell's charge, so they aren't transition levels. The nearest atoms needn't all be bonded.", "host_band_edges_on_r²SCAN's_structure_with_the_mean_potentials_aligned": {"r²SCAN": {"valence_band_top_eV": 0.0, "conduction_band_bottom_eV": 1.66}, "HSE06": {"valence_band_top_eV": -0.75, "conduction_band_bottom_eV": 1.85}}, "host_static_permittivity_in_r²SCAN_principal_values": [10.5, 10.5, 10.5], "r²SCAN": {"moments_and_shares": "within VASP's atomic spheres", "by_charge": {"+6": {"is_settled": false, "nearest_atoms_Å": {"O": [1.85, 1.86, 1.88, 1.94, 2.04, 2.11]}, "largest_move_of_a_host_atom_Å": 3.38, "the_cell's_moment_μB": 0, "highest_filled_orbital": {"eV": -0.01, "percent_on_the_guest": 0}, "lowest_empty_orbital": {"eV": 2.07, "percent_on_the_guest": 66}}, "+5": {"is_settled": false, "nearest_atoms_Å": {"O": [1.86, 1.9, 1.94, 1.97, 2.11, 2.19]}, "largest_move_of_a_host_atom_Å": 3.34, "the_cell's_moment_μB": 1, "moment_on_the_guest_μB": 0.84, "highest_filled_orbital": {"eV": 1.72, "percent_on_the_guest": 71}, "lowest_empty_orbital": {"eV": 2.32, "percent_on_the_guest": 8}}, "+3": {"is_settled": false, "nearest_atoms_Å": {"O": [2.09, 2.1, 2.1, 2.23, 2.23, 2.24]}, "largest_move_of_a_host_atom_Å": 0.63, "the_cell's_moment_μB": 3, "moment_on_the_guest_μB": 2.37, "highest_filled_orbital": {"eV": 1.36, "percent_on_the_guest": 70}, "lowest_empty_orbital": {"eV": 2.34, "percent_on_the_guest": 3}}}}, "HSE06": {"moments_and_shares": "Hirshfeld's and Voronoi's, in our DFT code", "by_charge": {"+6": {"is_settled": false, "nearest_atoms_Å": {"O": [1.82, 1.82, 1.86, 1.93, 2.05, 2.12]}, "largest_move_of_a_host_atom_Å": 3.36, "the_cell's_moment_μB": 0, "highest_filled_orbital": {"eV": -0.01, "percent_on_the_guest": 0}, "lowest_empty_orbital": {"eV": 3.21}}, "+5": {"is_settled": false, "nearest_atoms_Å": {"O": [1.84, 1.9, 1.93, 1.97, 2.11, 2.19]}, "largest_move_of_a_host_atom_Å": 3.35, "the_cell's_moment_μB": 1, "highest_filled_orbital": {"eV": 1.57, "percent_on_the_guest": 57}, "lowest_empty_orbital": {"eV": 3.31, "percent_on_the_guest": 2}}, "+3": {"is_settled": false, "nearest_atoms_Å": {"O": [2.09, 2.09, 2.09, 2.22, 2.22, 2.22]}, "largest_move_of_a_host_atom_Å": 0.63, "the_cell's_moment_μB": 3, "moment_on_the_guest_μB": 2.25, "highest_filled_orbital": {"eV": 1.28, "percent_on_the_guest": 58}, "lowest_empty_orbital": {"eV": 3.28, "percent_on_the_guest": 2}}}}, "DD-RSH-CAM": {"moments_and_shares": "Hirshfeld's and Voronoi's, in our DFT code", "by_charge": {"+6": {"is_settled": false, "nearest_atoms_Å": {"O": [1.8, 1.81, 1.85, 1.91, 2.05, 2.13]}, "largest_move_of_a_host_atom_Å": 3.34, "the_cell's_moment_μB": 0, "highest_filled_orbital": {"eV": -0.02, "percent_on_the_guest": 0}, "lowest_empty_orbital": {"eV": 4.38, "percent_on_the_guest": 5}}, "+5": {"is_settled": false, "nearest_atoms_Å": {"O": [1.82, 1.88, 1.92, 1.96, 2.11, 2.2]}, "largest_move_of_a_host_atom_Å": 3.34, "the_cell's_moment_μB": 1, "moment_on_the_guest_μB": 0.83, "highest_filled_orbital": {"eV": 1.41, "percent_on_the_guest": 56}, "lowest_empty_orbital": {"eV": 4.43, "percent_on_the_guest": 1}}, "+3": {"is_settled": false, "nearest_atoms_Å": {"O": [2.09, 2.09, 2.09, 2.21, 2.21, 2.21]}, "largest_move_of_a_host_atom_Å": 0.61, "the_cell's_moment_μB": 3, "moment_on_the_guest_μB": 2.32, "highest_filled_orbital": {"eV": 1.29, "percent_on_the_guest": 58}, "lowest_empty_orbital": {"eV": 4.42, "percent_on_the_guest": 1}}}}}, "structure": {"host": {"relaxed_in": "r²SCAN", "relaxed_by": "our DFT code", "cell": {"a": 10.157}, "sites": [["In", "8a", 0, 0, 0], ["In", "24d", 0.2839, 0, 0.25], ["O", "48e", 0.0954, 0.1401, 0.6322]], "starting_structure": "a measured one from the Crystallography Open Database"}, "defect_in_r²SCAN": {"supercell_vectors_Å": [[0.0, 0.0, -10.157], [0.0, 10.157, 0.0], [10.157, 0.0, 0.0]], "the_16_nearest_atoms_from_the_guest_by_charge_Å": {"+6, not settled": [["O", 0.5, -1.11, -1.39], ["O", -1.44, -0.75, 0.89], ["O", 0.58, 1.19, 1.34], ["O", -1.39, 0.93, -0.99], ["O", 1.12, -1.33, 1.07], ["O", 1.16, 1.35, -1.13], ["In", 2.18, 0.0, 2.48], ["In", 2.23, -2.55, -0.33], ["In", 2.2, 2.58, 0.32], ["In", -2.56, -0.34, -2.23], ["In", -0.35, -2.21, 2.58], ["In", 2.25, 0.07, -2.58], ["In", -0.32, 2.27, -2.58], ["O", 3.47, 0.99, 1.09], ["O", 3.47, -0.95, -1.16], ["In", -0.35, 2.96, 2.46]], "+5, not settled": [["O", 0.5, -1.13, -1.4], ["O", 0.57, 1.21, 1.35], ["O", -1.43, -0.84, 1.01], ["O", -1.38, 0.98, -1.01], ["O", 1.18, -1.35, 1.11], ["O", 1.23, 1.38, -1.17], ["In", 2.18, 0.0, 2.47], ["In", -2.52, -0.33, -2.2], ["In", -0.34, -2.19, 2.54], ["In", 2.23, -2.52, -0.32], ["In", 2.2, 2.57, 0.32], ["In", 2.25, 0.08, -2.57], ["In", -0.29, 2.27, -2.55], ["O", 3.49, 1.0, 1.09], ["O", 3.49, -0.94, -1.16], ["In", -2.88, 0.05, 2.55]], "+3, not settled": [["O", 0.14, 0.12, -2.09], ["O", -2.09, 0.14, 0.12], ["O", 0.12, -2.09, 0.14], ["O", -0.23, 2.21, 0.09], ["O", 2.22, 0.09, -0.23], ["O", 0.09, -0.23, 2.22], ["In", -1.58, -1.58, -1.57], ["In", 1.5, 1.84, -1.39], ["In", 1.83, -1.39, 1.5], ["In", -1.39, 1.5, 1.84], ["O", -0.21, -2.69, -2.62], ["O", -2.63, -0.21, -2.69], ["O", -2.7, -2.63, -0.2], ["O", 2.53, 2.89, 0.19], ["O", 2.89, 0.18, 2.53], ["O", 0.18, 2.53, 2.89]]}}}, "notes": {"on all the methods": ["Charges from +6 to +2 were calculated, in a supercell of 80 atoms whose images lie 10.2 Å apart. There, at one mean-value k-point, away from Γ, VASP relaxed 70 defect structures with PBEsol, and then, with r²SCAN, the best at each charge that the defect held. A relaxation stops, often at its first step in the second functional, once it is predicted to gain under 4 meV more in the first or 8 meV in the second (16 after its first step), and that gain is counted. One that runs out of steps may have up to 50 meV left. The size correction (after Kumagai and Oba) uses a static permittivity of 10.5. Of the structures in PBEsol, 48 began from random places, at charges of +6, +5, +4 and +3, and one of these came to no usable end. Where PBEsol left other forms near the best there, the lowest few were relaxed in r²SCAN too. That stage found no clearly lower state that is counted. After all that, two more structures were supplied, since earlier runs suggested a lower state or a further stable charge. At +6 there was one that this study's own search had found and set aside, since atoms that it pushes outwards end in the far half of the first supercell. At +5 there was one that we had relaxed in PBEsol from a form that this study's own search had set aside. Each was relaxed in r²SCAN in the first supercell and, if it was sound there, in the larger one, which decides. That lowered r²SCAN's own state by 1.72 eV at +6 and 1.39 eV at +5. A form that had been set aside was also relaxed in PBEsol at any nearby charges that the defect held, and was supplied there only if it then seemed likely to win. At +6 one In that has left its site ends 5.8 Å from the defect's centre in the first supercell. Such a form may be two defects that would part further in a crystal, and the size correction takes its charge as one point, so its energy is less sure than usual.", "But for what was supplied, only its likeliest places and some random ones were calculated, so a lower one may have been missed.", "A guest that takes a host atom's site, and leaves that atom between the others, can count as this defect too, but the search often misses such forms. The values aren't compared with those of the two as separate defects, which may cost less.", "At a charge of +6 and +5 it has in effect taken one In's site in the first supercell, so the atom without a site is the host's.", "Only the nearest neighbours are listed, so longer bonds may be left out.", "Every value leaves out spin–orbit coupling, which in r²SCAN hardly changes the host's gap.", "The host was relaxed with its symmetry kept. On a coarser k-mesh that both codes took, VASP's gap with the supercell's PAW files differs from our DFT code's in HSE06 by +0.003 eV (+0.1%), and in DD-RSH-CAM by −0.003 eV (−0.1%).", "DD-RSH-CAM's share of exact exchange comes from the electronic permittivity in r²SCAN, and wasn't made self-consistent. Fitted to the screening in the random-phase approximation on r²SCAN's bands, its inverse range is 1.40 Å⁻¹.", "The search can still miss a lower structure. In 91 settled defects of a random sample, twelve further random starting structures at each charge that they held lowered the least energy at some Fermi level by over 0.1 eV in 11, in r²SCAN's first supercell. The median of those falls was 0.4 eV (17% of the gap), and the largest 1.9 eV. Counting unstable charges too, 27 of 424 states fell by over 0.1 eV. This record's values include no such further random structures.", "To scale any error here, 0.1 eV is 3.8% of this crystal's gap in HSE06. The tests and other runs of ours that the methods' notes cite mostly used earlier builds of the programs."], "on r²SCAN": ["Aligned by the mean electrostatic potential, HSE06's valence-band top lies 0.75 eV below r²SCAN's, and its conduction-band bottom 0.19 eV above r²SCAN's, whose gap is 1.66 eV with the supercell's settings. Unless it is said below, a deep level stays put while those edges move, so its depth changes by that edge's shift.", "With r²SCAN, VASP also relaxed the states that are stable or nearly so in a larger supercell, of 160 atoms whose images lie 14.4 Å apart, and corrected them likewise. That changed their energies by +0.29 eV at +6, +0.28 eV at +5, −0.30 eV at +4 and −0.16 eV at +3. The results include those changes, while the structures and the relaxation that follows a capture are the first cell's. Any other charge takes the change of the nearest one that was repeated. Counting from the valence-band top, the first cell alone gave (+6/+5) at 1.03 eV; (+5/+3) unsettled at 2.17 eV; (+3/+2) not settled; (+2/+1) not settled; (+1/0) not settled. Not all of that is settled. A still larger cell might move (+5/+3) and the formation energy by up to as much again, either way.", "The level (+3/+2) isn't given: a further electron may well be held like the one before it, but this method can't show how deeply. It isn't known whether the defect can turn negative.", "At a charge of +3, with three unpaired electrons and 85% of the atoms' spin on one Mo, it has 6 O at 2.09 to 2.24 Å. At a charge of +5, with one unpaired electron and 83% of the atoms' spin on one Mo, it has 6 O at 1.86 to 2.19 Å, and one In atom has moved 3.3 Å away from it. At a charge of +6, it has 6 O at 1.85 to 2.11 Å, and one In atom has moved 3.4 Å away from it.", "From its element at 0 K, whatever else that would form, it costs 0.19 eV less.", "At a charge of +6 the defect can capture an electron from the conduction-band bottom, which frees 1.59 eV. The atoms then move, by 1.5 amu^½ Å in mass-weighted distance. Any error in HSE06's gap passes into these energies. With the atoms held, the captured electron's level lies near its band as the supercell's own run has that, which needn't be at the edge from which these energies count. So it may be mixed with that band's states, which would weaken the forces, and the relaxation energy, the phonons' energy, the Huang–Rhys factor, the barrier and any emission aren't settled. This isn't the light of a transition within Mo's own d or f shells, which wasn't calculated. In our tests of an earlier version of this method in GaN, emission peaks were 0.15 to 0.9 eV too low, or 4 to 26% of its gap.", "Where Mo has a partly filled d or f shell, its levels are less sure, since r²SCAN misplaces such a shell. At a charge of +6 the correction for the cell's size is 6.1 eV. It takes the charge as a point, and hasn't been tested here at so high a charge, so what rests on that state is less sure than usual.", "These further numbers aren't settled. A state at a charge of +2 isn't counted, since some of the charge is in a band. If it is counted, then by r²SCAN's own states, at +6, +5, +4, +3 and +2, (+3/+2) lies 0.09 eV inside the conduction band. A carrier in a wide orbital is counted from its band edge there, and moves with it from r²SCAN to HSE06. The energy of so spread an electron depends on the cell. At its one k-point, the perfect crystal's lowest empty level lies 0.92 eV above the conduction-band bottom.", "At a charge of +4 a lower form was found that couldn't be counted, so its energy and levels aren't settled. Whether a charge more negative than +2 is stable isn't known, since that turns on an energy that this method can't give.", "These numbers aren't settled, and are only for information. The charges that came out stable are +6, +5, +3, +2, +1 and 0. With the Fermi level at the valence-band top, the formation energy came out at −5.62 eV at a charge of +4, −1.81 eV or less at +2, 0.69 eV or less at +1 and 3.27 eV or less at 0. A bound isn't a run's energy, but that of the next charge with a weakly bound carrier added. Counted from the valence-band top, the runs put the level (+5/+3) at 1.94 eV.", "O₂ is taken as no richer than at 1000 K and 1 bar, and all else is at 0 K. With the Fermi level less than 1.61 eV above the valence-band top its energy is below zero, so it would form until it had pushed the Fermi level back.", "The size correction reaches 6.1 eV in the first supercell, so the energy at a charge of +6, +5, +4 and +3 is less sure. Its structure at a charge of +4 isn't described here, and may differ by bonds that are broken or made. HSE06 often makes so wide a gap too narrow, by a few tenths of an eV or, in the widest, by over 2 eV, so levels may lie further from one edge or both than is given, and one just inside the true gap may be missed. The edges' error also passes into the formation energies of charged states, and of those with a shallow or localised carrier.", "The chemical potentials rest on energies at 0 K in r²SCAN, by our DFT code, of the elements, the host and any competing phases, each relaxed within its symmetry and searched for lower magnetic states in small cells. Those phases were picked from lists of known and predicted crystals by earlier calculations and learned potentials' estimates, so one may have been missed. Unmeasured cells that seem to be only the host with a little of the guest weren't counted.", "The potentials depend on a compound of which our lists have no measured structure. If it isn't really so stable, the defect would usually cost less."], "on HSE06": ["Our DFT code then relaxed the perfect cell and eight of the defect's structures in HSE06, on the same lattice. The perfect cell's atoms hardly moved. The valence-band top and the gap of 2.61 eV are HSE06's by our DFT code for the crystal's own cell, whose atoms were relaxed likewise, but on a k-mesh and with its symmetry kept. That hardly changed the gap.", "The study in r²SCAN has these doubts. At a charge of +4 a lower form was found that couldn't be counted, so its energy and levels aren't settled. Whether a charge more negative than +2 is stable isn't known, since that turns on an energy that this method can't give. The hybrid started only from what was supplied, and from that study's structures and what those became in the other hybrid, so a level beside a charge of +4 isn't settled here either.", "At each structure's end our DFT code searched for a lower electronic state, with the net spin free. The atoms were held in that search, so it can miss a state that is lower only once they have moved. For the states that count it found none more than 0.03 eV lower.", "At a charge of +5 the defect was also relaxed from the structure and spin that it has in DD-RSH-CAM, which gave a lower state than it had until then. Last, this hybrid relaxed the defect straight from each supplied structure. At +6 and +5 that gave the state that counts, whose gain on relaxing is from there.", "With r²SCAN, VASP also relaxed the states that are stable or nearly so in a larger supercell, of 160 atoms whose images lie 14.4 Å apart, and corrected them likewise. That changed their energies by +0.29 eV at +6, +0.28 eV at +5, −0.30 eV at +4 and −0.16 eV at +3. HSE06 wasn't run in that cell, and its energies at those charges are given the same changes. A still larger cell might move a level by up to as much again, either way. Any other charge takes the change of the nearest one that was repeated.", "As the Fermi level rises through the gap, the defect's charge seems to go from +6 to +5, then +3, then +2, then +1, then 0. (+6/+5) lies 0.85 eV above the valence-band top and 1.76 eV below the conduction-band bottom. (+5/+3) isn't settled, and came out 1.87 eV above the valence-band top and 0.74 eV below the conduction-band bottom. It takes more than one electron at once (negative U), and there the charge +4 lies 0.42 eV higher. (+3/+2) isn't settled: at a charge of +2, a further electron may well be held like the one before it, but this method can't show by how much. (+2/+1) isn't settled: at a charge of +2, a further electron may well be held like the one before it, but this method can't show by how much. (+1/0) isn't settled: at a charge of +1, a further electron may well be held like the one before it, but this method can't show by how much. It isn't known whether the defect can turn negative.", "Counting from the valence-band top, the study from r²SCAN's energies, in the same gap, has (+6/+5) at 1.02 eV; (+5/+3) at 1.94 eV; (+3/+2) not settled; (+2/+1) not settled; (+1/0) not settled. Not all of that study's levels are settled.", "At a charge of +5, with one unpaired electron and 79% of the atoms' spin on one Mo, it has 6 O at 1.84 to 2.19 Å, and one In atom has moved 3.3 Å away from it. At a charge of +3, with three unpaired electrons and 75% of the atoms' spin on one Mo, it has 6 O at 2.09 to 2.22 Å. At a charge of +6, it has 6 O at 1.82 to 2.12 Å, and one In atom has moved 3.4 Å away from it.", "In HSE06 some of the charge is in a band at a charge of +2, so that state is left out.", "The defect's own relaxation in HSE06 gained 0.21 eV at +6, 0.46 eV at +5, 0.05 eV at +4 and 0.03 eV at +3.", "The following capture's numbers are only for information, and aren't settled, since one of its two states isn't counted as stable. At a charge of +3 the defect can capture a hole from the valence-band top, which frees 1.45 eV. Of that relaxation, 0.42 eV is the correction for the cell's size, mostly for the ions' polarisation beyond it. The motion and its forces are only those within the cell. By the forces that set off that motion, the phonons' mean energy is 59 meV, and so the Huang–Rhys factor is 21. That makes the band 0.64 eV wide at half its height in the cold, and 0.70 eV at 300 K. The two states' parabolas cross 0.01 eV up, which is the classical barrier to capture without light. Any error in HSE06's gap passes into these energies. This capture is at the level (+4/+3), 1.45 eV above the valence-band top and 1.16 eV below the conduction-band bottom. That isn't among the levels above, since the state at a charge of +4 misses being stable by 0.42 eV where it comes nearest. In that state, with two unpaired electrons and 74% of the atoms' spin on one Mo, it has 6 O at 1.93 to 2.21 Å, and one In atom has moved 0.7 Å away from it.", "Where Mo has a partly filled d or f shell, its levels are less sure, since its starting structures and spins come mostly from semilocal functionals, and a hybrid too can misplace such a shell. At a charge of +6 the correction for the cell's size is 4.5 eV. It takes the charge as a point, and hasn't been tested here at so high a charge, so what rests on that state is less sure than usual.", "These further numbers aren't settled. A state at a charge of +2 isn't counted, since some of the charge is in a band. If it is counted, then by HSE06's own states, at +6, +5, +4, +3 and +2, (+3/+2) lies 0.08 eV below the conduction-band bottom. The energy of so spread an electron depends on the cell. At its one k-point, the perfect crystal's lowest empty level lies 0.93 eV above the conduction-band bottom, and the electron gains up to 0.12 eV by exchange with itself.", "HSE06 often makes so wide a gap too narrow, by a few tenths of an eV or, in the widest, by over 2 eV, so levels may lie further from one edge or both than is given, and one just inside the true gap may be missed."], "on DD-RSH-CAM": ["Our DFT code then relaxed the perfect cell and eight of the defect's structures in DD-RSH-CAM, on the same lattice. The perfect cell's atoms moved by up to 0.01 Å, which gained 0.03 eV, and the defect's structures were given the same moves beforehand. The valence-band top and the gap of 3.68 eV are DD-RSH-CAM's by our DFT code for the crystal's own cell, whose atoms were relaxed likewise, but on a k-mesh and with its symmetry kept. That hardly changed the gap. DD-RSH-CAM's share of exact exchange falls from 100% at short range to 23% at long range, which is the inverse of the crystal's electronic permittivity, and is half way between at 0.3 Å.", "The study in r²SCAN has these doubts. At a charge of +4 a lower form was found that couldn't be counted, so its energy and levels aren't settled. Whether a charge more negative than +2 is stable isn't known, since that turns on an energy that this method can't give. The hybrid started only from what was supplied, and from that study's structures and what those became in the other hybrid, so a level beside a charge of +4 isn't settled here either.", "At each structure's end our DFT code searched for a lower electronic state, with the net spin free. The atoms were held in that search, so it can miss a state that is lower only once they have moved. For the states that count it found none more than 0.03 eV lower.", "At a charge of +5 the defect was also relaxed from the structure and spin that it has in HSE06, which gave no clearly lower state that it holds tightly. Last, this hybrid relaxed the defect straight from each supplied structure. At +6 and +5 that gave the state that counts, whose gain on relaxing is from there.", "With r²SCAN, VASP also relaxed the states that are stable or nearly so in a larger supercell, of 160 atoms whose images lie 14.4 Å apart, and corrected them likewise. That changed their energies by +0.29 eV at +6, +0.28 eV at +5, −0.30 eV at +4 and −0.16 eV at +3. DD-RSH-CAM wasn't run in that cell, and its energies at those charges are given the same changes. A still larger cell might move a level by up to as much again, either way. Any other charge takes the change of the nearest one that was repeated.", "As the Fermi level rises through the gap, the defect's charge seems to go from +6 to +5, then +3, then +2, then +1, then 0. (+6/+5) lies 1.47 eV above the valence-band top and 2.20 eV below the conduction-band bottom. (+5/+3) isn't settled, and came out 2.45 eV above the valence-band top and 1.22 eV below the conduction-band bottom. It takes more than one electron at once (negative U), and there the charge +4 lies 0.38 eV higher. (+3/+2) isn't settled: at a charge of +2, a further electron may well be held like the one before it, but this method can't show by how much. (+2/+1) isn't settled: at a charge of +2, a further electron may well be held like the one before it, but this method can't show by how much. (+1/0) isn't settled: at a charge of +1, a further electron may well be held like the one before it, but this method can't show by how much. It isn't known whether the defect can turn negative.", "Counting from the valence-band top, the study from r²SCAN's energies, in HSE06's gap of 2.6 eV, has (+6/+5) at 1.02 eV; (+5/+3) at 1.94 eV; (+3/+2) not settled; (+2/+1) not settled; (+1/0) not settled. That puts (+6/+5) 1.59 eV and (+5/+3) 0.66 eV below HSE06's conduction-band bottom. Not all of that study's levels are settled.", "At a charge of +5, with one unpaired electron and 80% of the atoms' spin on one Mo, it has 6 O at 1.82 to 2.20 Å, and one In atom has moved 3.3 Å away from it. At a charge of +3, with three unpaired electrons and 77% of the atoms' spin on one Mo, it has 6 O at 2.09 to 2.21 Å. At a charge of +6, it has 6 O at 1.80 to 2.13 Å, and one In atom has moved 3.3 Å away from it.", "In DD-RSH-CAM some of the charge is in a band at a charge of +2, so that state is left out.", "The defect's own relaxation in DD-RSH-CAM gained 0.40 eV at +6, 0.55 eV at +5, 0.15 eV at +4 and 0.07 eV at +3.", "The following capture's numbers are only for information, and aren't settled, since one of its two states isn't counted as stable. At a charge of +3 the defect can capture a hole from the valence-band top, which frees 2.07 eV. Of that relaxation, 0.41 eV is the correction for the cell's size, mostly for the ions' polarisation beyond it. The motion and its forces are only those within the cell. By the forces that set off that motion, the phonons' mean energy is 61 meV, and so the Huang–Rhys factor is 21. That makes the band 0.65 eV wide at half its height in the cold, and 0.72 eV at 300 K. The two states' parabolas cross 0.13 eV up, which is the classical barrier to capture without light. Any error in DD-RSH-CAM's gap passes into these energies. This capture is at the level (+4/+3), 2.07 eV above the valence-band top and 1.60 eV below the conduction-band bottom. That isn't among the levels above, since the state at a charge of +4 misses being stable by 0.38 eV where it comes nearest. In that state, with two unpaired electrons and 76% of the atoms' spin on one Mo, it has 6 O at 1.92 to 2.19 Å.", "Where Mo has a partly filled d or f shell, its levels are less sure, since its starting structures and spins come mostly from semilocal functionals, and a hybrid too can misplace such a shell. At a charge of +6 the correction for the cell's size is 4.5 eV. It takes the charge as a point, and hasn't been tested here at so high a charge, so what rests on that state is less sure than usual.", "These further numbers aren't settled. A state at a charge of +2 isn't counted, since some of the charge is in a band. If it is counted, then by DD-RSH-CAM's own states, at +6, +5, +4, +3 and +2, (+3/+2) lies 0.27 eV below the conduction-band bottom. The energy of so spread an electron depends on the cell. At its one k-point, the perfect crystal's lowest empty level lies 0.96 eV above the conduction-band bottom, and the electron gains up to 0.41 eV by exchange with itself.", "In our tests on oxides of Zn, Cd or main-group metals, DD-RSH-CAM's gap was usually wider than the measured one, in nine of them by 0.7 eV on average. So this gap may be too wide, and levels may lie nearer one edge or both than is given."]}, "run_times": ["HSE06 single point, with a search for lower states, in our DFT code (80 atoms): 14 s on one H100.", "HSE06 relaxation, with a search for lower states, in our DFT code, 6 runs (80 to 81 atoms): 13 to 40 s each on one H200.", "HSE06 band edges of the host in our DFT code (40 atoms): 54 s on 16 vCPUs (AMD EPYC).", "HSE06 relaxation of the host's own cell in our DFT code (40 atoms): 105 s on 8 vCPUs (AMD EPYC).", "HSE06 band edges of the host in our DFT code (40 atoms): 225 s on 8 vCPUs (Intel Xeon).", "HSE06 relaxation, with a search for lower states, in our DFT code (81 atoms): 34 s on one H100.", "DD-RSH-CAM single point, with a search for lower states, in our DFT code, 2 runs (80 to 81 atoms): 454 to 1,729 s each on 8 vCPUs (AMD EPYC).", "DD-RSH-CAM relaxation, with a search for lower states, in our DFT code, 4 runs (80 to 81 atoms): 398 to 2,312 s each on 8 vCPUs (AMD EPYC).", "DD-RSH-CAM band edges of the host in our DFT code (40 atoms): 102 s on 16 vCPUs (AMD EPYC).", "DD-RSH-CAM relaxation of the host's own cell in our DFT code (40 atoms): 226 s on 8 vCPUs (Intel Xeon).", "DD-RSH-CAM band edges of the host in our DFT code (40 atoms): 318 s on 8 vCPUs (AMD EPYC).", "DD-RSH-CAM relaxation, with a search for lower states, in our DFT code, 5 runs (81 atoms): 31 to 76 s each on one H200.", "HSE06 relaxation, with a search for lower states, in our DFT code, 3 runs (81 atoms): 642 to 2,494 s each on 8 vCPUs (AMD EPYC, Intel Xeon).", "HSE06 single point, with a search for lower states, in our DFT code (81 atoms): 31 s on one H200.", "DD-RSH-CAM relaxation, with a search for lower states, in our DFT code (81 atoms): 98 s on one H100.", "HSE06 single point of a reference in our DFT code (1 atoms): 21 s on 8 vCPUs (AMD EPYC).", "r²SCAN single point, with a search for lower states, in our DFT code, 4 runs (80 to 81 atoms): 42 to 76 s each on 8 vCPUs (AMD EPYC, Intel Xeon).", "r²SCAN single point of a reference in our DFT code (1 atoms): 4 s on 8 vCPUs (AMD EPYC).", "G₀W₀ of the host in our DFT code (40 atoms): 22 s on 16 vCPUs (AMD EPYC).", "G₀W₀ of a doped supercell in our DFT code (81 atoms): 307 s on 16 vCPUs (AMD EPYC)."]}